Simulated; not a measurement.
{"material": "amorphous Hf₃₇Si₃₇Zr₂₆ oxynitride with 6% N", "family": "amorphous high-κ oxides", "design": {"base": "Zr", "second": "Si", "second_percent": 37, "third": "Hf", "third_percent": 37, "fourth": null, "fourth_percent": 0, "nitrogen": 6}, "nominal_atomic_percent": {"Hf": 12.58, "N": 3.96, "O": 62.05, "Si": 12.58, "Zr": 8.84}, "method": "The learned potential PET-MAD-S 1.6 cooled 6 melts of about 102 atoms (starting temperature 4400 to 4500 K) at 96 to 99 K/ps, with its pressure corrected to DFT's, to 45% of their starting temperature, and then to 300 K in a few ps. r²SCAN+rVV10 then relaxed each glass's atoms and volume at 0 K. Springs kept the hot anions from pairing. So fast a quench leaves more disorder than a real glass has, and the composition may really crystallise or unmix. VASP then calculated the cells in r²SCAN+rVV10 at one k-point, without spin. A cell counts as relaxed if no force is over 0.15 eV/Å. A learned potential proposes how the ions follow a strain or a field, and directions in which it slides are pinned. That can leave one cell's modulus a fifth too high. The moduli are Voigt's averages, an upper bound. Neighbours are counted within 1.32 times the cation's usual distance to its three nearest anions, and their means are over the cations. The mean bond length averages each kind of bond's median. The formation energy is from the elements' crystals and molecules, whose runs had their own cutoff and k-meshes, with no correction. The electrons' responses are plain r²SCAN's. The spectrum is of independent electrons on a finer mesh, with the empty bands raised by HSE06's shift. Tauc's line is fitted where α is 30,000 to 200,000 per cm, and no gap is given where it ends well below the cells' lowest transitions. The index is at 633 nm, from ε∞ in a finite field, with that spectrum's dispersion.", "check_against_measurements": {"summary": "Against measurements on dense films and bulk glasses of oxides and oxynitrides, this method's mean error, and its root-mean-square error in a change, were: density 1% low and 5% (45 cases); Young's modulus 18% low and 21% (29 cases); index 1% high and 3% (34 cases); dielectric constant κ 3% low and 37% (76 cases); Tauc gap 13% low and 23% (31 cases, and 1 with no value). Over amorphous materials of all sorts, they were 1% high and 2% for 50 bond lengths, and 1% high and 13% for 53 coordination numbers. No formation energy or thermal conductivity was compared.", "properties": {"density": {"bar": "met", "least_change_taken_as_resolved": "12%"}, "Young's modulus": {"bar": "missed, with an error in a change of 21% (23% among films), against a bar of 11% and 64% for predicting no change", "least_change_taken_as_resolved": "26%"}, "refractive index": {"bar": "missed, with an error in a change of 4.1% among films, against a bar of 3.5% and 19% for predicting no change", "least_change_taken_as_resolved": "7%"}, "dielectric constant κ": {"bar": "missed, with an error in a change of 37% (45% among films), against a bar of 15% and 90% for predicting no change", "least_change_taken_as_resolved": "57%"}, "Tauc gap": {"bar": "missed, with an error in a change of 23%, against a bar of 9% and 39% for predicting no change", "least_change_taken_as_resolved": "26%"}, "mean bond length": {"bar": "missed, with an error in a change of 2.7% among films, against a bar of 2% and 22% for predicting no change", "least_change_taken_as_resolved": "4%"}, "mean coordination number": {"bar": "missed, with an error in a change of 13% (15% among films), against a bar of 10% and 69% for predicting no change", "least_change_taken_as_resolved": "17%"}}}, "density_g_per_cm3": {"mean": 5.694, "standard_error": 0.08, "cells": 6}, "youngs_modulus_gpa": {"mean": 103.467, "standard_error": 7.037, "cells": 6}, "refractive_index": {"mean": 1.936, "standard_error": 0.015, "cells": 4}, "static_dielectric_constant": {"mean": 13.975, "standard_error": 1.067, "cells": 4}, "tauc_gap_ev": {"mean": 4.695, "standard_error": 0.13, "cells": 4}, "mean_coordination": {"mean": 5.293, "standard_error": 0.051, "cells": 6}, "mean_bond_length_angstrom": {"mean": 1.976, "standard_error": 0.005, "cells": 6}, "formation_energy_ev_per_atom": {"mean": -3.26, "standard_error": 0.006, "cells": 6}, "reuss_lower_bound_on_youngs_modulus_gpa": 85.86, "neighbours": {"Hf": {"N": {"number": 0.351, "median_distance_angstrom": 2.118}, "O": {"number": 5.597, "median_distance_angstrom": 2.092}}, "N": {"Hf": {"number": 1.125, "median_distance_angstrom": 2.118}, "Si": {"number": 1.292, "median_distance_angstrom": 1.692}, "Zr": {"number": 0.833, "median_distance_angstrom": 2.166}}, "O": {"Hf": {"number": 1.134, "median_distance_angstrom": 2.092}, "Si": {"number": 0.732, "median_distance_angstrom": 1.634}, "Zr": {"number": 0.826, "median_distance_angstrom": 2.122}}, "Si": {"N": {"number": 0.403, "median_distance_angstrom": 1.692}, "O": {"number": 3.61, "median_distance_angstrom": 1.634}}, "Zr": {"N": {"number": 0.37, "median_distance_angstrom": 2.166}, "O": {"number": 5.815, "median_distance_angstrom": 2.122}}}, "spectrum": {"note": "Near and below the gap it includes the defect states that so fast a quench leaves.", "photon_energy_ev": [3.7, 4.2, 4.7, 5.2, 5.7, 6.2, 6.7, 7.2, 7.7], "epsilon_2": [0.0, 0.0, 0.016, 0.153, 0.555, 0.996, 1.951, 3.012, 3.612]}, "notes_on_the_results": {"remarks": ["HSE06's highest filled and lowest empty levels at Γ, which may be a defect's, lie 4.65, 4.66, 4.92, 4.85 eV apart in the cells. It puts the six levels on each side of the gap 1.07 eV further apart, on average, than r²SCAN does.", "Tauc's line is fitted to the cells' mean r²SCAN spectrum of independent electrons, raised by that much, where α is 30,000 to 200,000 cm⁻¹. α first reaches 10,000 cm⁻¹ at 5.10 eV and 100,000 cm⁻¹ at 6.00 eV.", "The cells' own indices are 1.973, 1.914, 1.908, 1.946, and those cells' mean density is 5.751 g/cm³."]}, "run_times": ["melt and quench on the learned potential PET-MAD-S 1.6 (with VASP's single points, to correct its pressure), 6 runs (97 to 103 atoms): 3,352 to 5,430 s each on 4 vCPUs (Intel Xeon).", "r²SCAN+rVV10 relaxation in VASP, 6 runs (97 to 103 atoms): 349 to 503 s each on 16 vCPUs (AMD EPYC, Intel Xeon).", "r²SCAN response to a field in VASP, 4 runs (97 to 103 atoms): 1,400 to 2,302 s each on 16 vCPUs (AMD EPYC).", "r²SCAN+rVV10 force constants in VASP, 4 runs (97 to 103 atoms): 535 to 750 s each on 16 vCPUs (AMD EPYC).", "r²SCAN+rVV10 elastic constants in VASP, 6 runs (97 to 103 atoms): 864 to 1,276 s each on 16 vCPUs (AMD EPYC).", "HSE06 levels in VASP, 4 runs (97 to 103 atoms): 212 to 409 s each on 16 vCPUs (AMD EPYC).", "r²SCAN optical spectrum in VASP, 4 runs (97 to 103 atoms): 563 to 896 s each on 16 vCPUs (AMD EPYC, Intel Xeon)."]}